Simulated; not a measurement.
{"formula": "Zn3B7O13Cl", "space_group": "R3c", "property": "large polarons", "method": {"name": "r²SCAN, by Fröhlich's model and Feynman's solution of it, from the band masses, the Born charges and the vibrations at Γ", "program": "dft", "known_error": "In our tests on six simple semiconductors and halides, the electrons' coupling lay within 20% of the value that follows from measurements in five (listed by Devreese, arXiv:cond-mat/0004497) and was half of it in CuCl (whose measured phonon we took from memory), and holes, edges of d or f bands and compounds of Pb, Bi or Po weren't tested."}, "notes": ["Masses are in electron masses, at the polar phonons' energy from each band edge, and α is the Fröhlich coupling. The model leaves out short-range forces, which can trap a carrier whatever its α.", "The remaining notes are on the crystal's structure and ground state.", "The gap in r²SCAN is typically 20 to 30% too narrow, by our tests."], "caution": "Some of these results are doubtful; see the notes after them.", "values": {"electron_frohlich_coupling": 2.21, "electron_polaron_binding_meV": 168, "electron_polaron_mass_m_e": 0.91, "hole_frohlich_coupling": 6.43, "hole_polaron_binding_meV": null, "hole_polaron_mass_m_e": null, "mean_longitudinal_polar_phonon_meV": 74}, "structure": {"cell": {"a": 8.532, "c": 20.976}, "sites": [["Zn", "18b", 0.041, 0.5198, 0], ["B", "6a", 0, 0, 0.1094], ["B", "18b", 0.0042, 0.5017, 0.2564], ["B", "18b", 0.102, 0.2043, 0.4781], ["O", "6a", 0, 0, 0.4955], ["O", "18b", -0.0005, 0.16, 0.612], ["O", "18b", 0.023, 0.2213, 0.9187], ["O", "18b", 0.0261, 0.4373, 0.6947], ["O", "18b", 0.0704, 0.3755, 0.1371], ["Cl", "6a", 0, 0, 0.2747]], "relaxed_in": "r²SCAN", "starting_structure": "a calculated one from the Materials Project"}, "ground_state": {"method": "r²SCAN", "program": "dft", "energy_above_hull_meV_per_atom": 0, "magnetic_order": "none"}, "notes_on_the_results": {"notes": ["ε∞ is 3.09 and ε₀ is 7.83, and 1/ε∞ − 1/ε₀, as a mean over directions, is 0.195. The longitudinal polar modes that screen most lie between 29 and 152 meV. One mean stands for them only roughly.", "Electrons, at Γ: the conductivity mass is 0.59, and α uses ⟨√m⟩² = 0.59. Summed over the polar modes, α is 2.21, and with a mean phonon of 74 meV the length √(ħ/2mω) is 9.3 Å. The polaron is bound by 168 meV, and its mass is 0.91.", "Holes, at Γ: the conductivity mass is 4.7, and α uses ⟨√m⟩² = 5.0, over 2 bands. Summed over the polar modes, α is 6.43, and with a mean phonon of 74 meV the length √(ħ/2mω) is 3.2 Å. The polaron is bound by 538 meV, and its mass is 77. With the band's anisotropy, the coupling is taken to add to the polaron's mass as α = 7.17 would in a round band. The bands' mixing, which is left out, would make the polaron heavier. By direction and band, the masses run from about 2.3 to 9.9 or more, so one mass stands for them only roughly. The polaron's binding and mass count as no value, since so strongly coupled a carrier may well trap itself and hop, which a large polaron's model doesn't describe."]}, "run_times": {"this_property": ["r²SCAN DFPT Γ-point phonons, permittivity and Born charges with their ground state (48 atoms, 3×3×3 k-mesh, further k-points of its own for the field's response): 3.5 min on 16 vCPUs (Intel Xeon).", "r²SCAN single point with band energies (48 atoms, 3×3×3 k-mesh, bands at 56 k-points): 55 s on 16 vCPUs (Intel Xeon).", "Together these used 71 vCPU-minutes."]}}